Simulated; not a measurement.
{"formula": "CaCoAs2O7", "space_group": "P2_1/c", "property": "band gap", "method": {"name": "HSE06, without phonons or spin–orbit coupling", "program": "dft", "known_error": "In our tests on 44 magnetic insulators of 3d metals, HSE06 missed the measured gap, mostly an edge of absorption, by 0.7 eV on average, and was usually too wide."}, "notes": ["Excitations within a partly filled d shell can absorb light far below this gap.", "Coordinates of k are in the reciprocal axes of the conventional cell.", "The remaining notes are on the crystal's structure and ground state.", "r²SCAN+U can choose the wrong magnetic order, or give one to a crystal that really has none."], "values": {"band_gap_eV": 4.04, "gap_type": "direct", "valence_top_at": "Γ", "conduction_bottom_at": "Γ", "least_direct_gap_eV": 4.04, "sizes_of_the_largest_moments_within_atomic_spheres_μB": {"Co": 2.6}}, "structure": {"cell": {"a": 7.372, "b": 8.98, "c": 9.332, "beta": 111.06}, "sites": [["Ca", "4e", 0.2424, 0.0637, 0.0541], ["Co", "4e", 0.3024, 0.0504, 0.6908], ["As", "4e", 0.0847, 0.7361, 0.7735], ["As", "4e", 0.4902, 0.7013, 0.0512], ["O", "4e", 0.0767, 0.6368, 0.6201], ["O", "4e", 0.1244, 0.2311, 0.6954], ["O", "4e", 0.1649, 0.5874, 0.2882], ["O", "4e", 0.2562, 0.6439, 0.9343], ["O", "4e", 0.3515, 0.1884, 0.5388], ["O", "4e", 0.4772, 0.0856, 0.3021], ["O", "4e", 0.4965, 0.6184, 0.5981]], "relaxed_in": "r²SCAN+U (U = 2.3 eV on Co)", "starting_structure": "a calculated one from the Materials Project"}, "ground_state": {"method": "r²SCAN+U", "program": "dft", "energy_above_hull_meV_per_atom": 11, "band_gap_eV": 3.14, "magnetic_order": "antiferromagnetic"}, "notes_on_the_results": {"notes": ["The valence bands are as high at the zone-boundary point k = (0.5, 0, 0), to within 0.01 eV."]}, "run_times": {"this_property": ["HSE06 single point with band energies (44 atoms, 12 k-points, bands at 6 k-points, spin-polarised): 2.6 min on 32 vCPUs (AMD EPYC)."]}}